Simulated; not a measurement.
{"formula": "V6PtGa5", "space_group": "Immm", "property": "plasma frequency and Fermi velocity", "method": {"name": "r²SCAN", "program": "The DFT code and BoltzTraP2 26.3.1", "known_error": "In our tests on 28 metals, its plasma frequencies missed the measured ones by 13% in the median and were mostly too high, most of all in the magnets Fe and FeSn, at 1.7 and 2.6 times the measured."}, "notes": ["BoltzTraP2 interpolated the bands from 192 irreducible k-points. The sums over the Fermi surface are at 300 K, without spin–orbit coupling. The plasma frequency is Drude's, unscreened. All electrons are taken to have one mean free path λ, which isn't calculated. Correlations that make electrons heavier are left out.", "These are the figures of the magnetic order that is given, and can change much with that order.", "The remaining notes are on the crystal's structure and ground state.", "r²SCAN can give a metal moments that are too large, or that the real one lacks, and can choose the wrong order.", "r²SCAN's large moments on V made several metals' volumes over 5% too large in our tests."], "structure": {"cell": {"a": 3.715, "b": 7.96, "c": 11.6}, "sites": [["V", "4g", 0, 0.2607, 0], ["V", "8l", 0, 0.2438, 0.3314], ["Pt", "2b", 0, 0.5, 0.5], ["Ga", "2c", 0.5, 0.5, 0], ["Ga", "4i", 0, 0, 0.1553], ["Ga", "4j", 0.5, 0, 0.3298]], "relaxed_in": "r²SCAN", "starting_structure": "a calculated one from the Alexandria database"}, "values": {"plasma_frequency_eV": 3.03, "rms_fermi_velocity_1e5_m_per_s": 3.81, "resistivity_times_mean_free_path_1e-16_ohm_m2": 22.0, "lowest_plasma_frequency_eV": 2.81, "highest_plasma_frequency_eV": 3.28, "resistivity_times_mean_free_path_along_best_axis_1e-16_ohm_m2": 18.8, "resistivity_times_mean_free_path_along_worst_axis_1e-16_ohm_m2": 25.7}, "ground_state": {"method": "r²SCAN", "program": "dft", "energy_above_hull_meV_per_atom": 0, "magnetic_order": "antiferromagnetic"}, "notes_on_the_results": {"notes": ["The plasma frequency is 3.28 eV along b, 2.99 along a and 2.81 along c, with a root mean square of 3.03. On their own k-mesh, these sums have 0.35 states per eV and atom at the Fermi level.", "The resistivity times λ is 18.8 × 10⁻¹⁶ Ω m² along b, 22.6 along a and 25.7 along c, with a harmonic mean of 22.0."]}, "run_times": {"this_property": ["r²SCAN single point with band energies, 3 runs (12 atoms, 540 k-points, spin-polarised): from 41 s (bands at 78 k-points) to 75 s (bands at 320 k-points) on 16 vCPUs (AMD EPYC), summing to 2.7 min.", "BoltzTraP2, band interpolation and Boltzmann transport, 2 runs (12 atoms, 10 bands): 5 s (78 irreducible k-points) and 6 s (192 irreducible k-points) on 4 vCPUs (AMD EPYC).", "Together these used 44 vCPU-minutes."]}}